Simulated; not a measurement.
{"formula": "Tl2ZrI5Cl", "space_group": "I4mm", "property": "effective masses", "method": {"name": "r²SCAN+rVV10 without spin–orbit coupling or phonons, as the bare bands' conductivity masses, averaged over each edge's carriers at 300 K", "program": "The DFT code and BoltzTraP2 26.3.1", "known_error": "Without spin–orbit coupling, masses in compounds of Tl, Pb, Bi, Po or At can be far off, and in our tests on two lead chalcogenides were about four times the measured ones or more."}, "notes": ["A carrier's mass is the harmonic mean over directions.", "The distance to the next band is the least at one k-point, among the states within 0.1 eV of the edge.", "Spin–orbit coupling on its heavy atoms can change the masses markedly.", "Coordinates of k are in the reciprocal axes of the conventional cell.", "The remaining notes are on the crystal's structure and ground state.", "The gap of a halide in r²SCAN+rVV10 is typically 25 to 35% too narrow, by our tests.", "With spin–orbit coupling a gap in r²SCAN+rVV10 is usually too narrow, so it needn't be nearer the real one than the gap without."], "caution": "Some of these results are doubtful; see the notes after them.", "structure": {"cell": {"a": 8.097, "c": 10.501}, "sites": [["Tl", "4b", 0, 0.5, 0], ["Zr", "2a", 0, 0, 0.2276], ["I", "2a", 0, 0, 0.9588], ["I", "8c", 0.2502, 0.2502, 0.216], ["Cl", "2a", 0, 0, 0.4576]], "relaxed_in": "r²SCAN+rVV10", "starting_structure": "a calculated one from the Alexandria database"}, "values": {"electron_mass_mₑ": 1.1, "electron_masses_by_direction_mₑ": {"in the ab plane": 0.79, "along c": 4.9}, "electron_density_of_states_mass_mₑ": 1.4, "effective_density_of_conduction_states_at_300_K_per_cm3": 4.1e+19, "conduction_bottom_at": "Γ", "distance_to_the_next_conduction_band_eV": 0.22, "hole_mass_mₑ": 0.76, "hole_masses_by_direction_mₑ": {"in the ab plane": 0.91, "along c": 0.57}, "hole_density_of_states_mass_mₑ": 2.4, "effective_density_of_valence_states_at_300_K_per_cm3": 9.1e+19, "valence_top_at": "zone-boundary point k = (0.5, 0.5, 0)", "distance_to_the_next_valence_band_eV": 0.0}, "ground_state": {"method": "r²SCAN+rVV10", "program": "dft", "energy_above_hull_meV_per_atom": 50, "magnetic_order": "none"}, "notes_on_the_results": {"notes": ["With spin–orbit coupling the valence top is at Γ, so the holes' masses may differ from these.", "The remaining notes are on the crystal's structure and ground state.", "The crystal's relaxation moved far from the starting structure.", "The crystal's strongest bonds, judged by their lengths, formed layers before its relaxation, and now form a three-dimensional network."]}, "run_times": {"this_property": ["r²SCAN+rVV10 single point with band energies (9 atoms, 3×3×3 k-mesh, bands at 22 k-points): 19 s on 4 vCPUs (Intel Xeon).", "r²SCAN+rVV10 single point with band energies, 5 runs (9 atoms, 3×3×3 k-mesh): from 14 s (bands at 122 k-points) to 40 s (bands at 248 k-points) on 16 vCPUs, summing to 2.5 min.", "BoltzTraP2, band interpolation and Boltzmann transport (9 atoms, 6 bands, 483 irreducible k-points): 8 s on 4 vCPUs (Intel Xeon).", "Together these used 41 vCPU-minutes."]}}